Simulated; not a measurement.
{"formula": "Mg2HgSe3", "space_group": "Cc", "property": "point defect", "of": {"defect": "Al on Mg's site", "site": ["Mg", "4a", 0, 0.0821, 0]}, "method": {"name": "r²SCAN+rVV10 supercell at one k-point, searched from several starting structures in PBEsol, corrected for its size, and set against HSE06's band edges", "program": "VASP 6.6.1, with our DFT code for the band edges and the permittivity, and pydefect 0.10.1 for the correction"}, "notes": ["Only the nearest neighbours are listed, so longer bonds may be left out.", "The remaining notes are on the crystal's structure and ground state.", "The gap in r²SCAN+rVV10 is typically 20 to 30% too narrow, by our tests."], "caution": "Some of these results are doubtful; see the notes after them.", "structure": {"cell": {"a": 7.337, "b": 12.709, "c": 7.361, "beta": 109.6}, "sites": [["Mg", "4a", 0, 0.0821, 0], ["Mg", "4a", 0.0043, 0.2491, 0.5003], ["Hg", "4a", 0.0036, 0.4137, -0.0001], ["Se", "4a", 0.3707, 0.0876, 0.116], ["Se", "4a", 0.3745, 0.2571, 0.6309], ["Se", "4a", 0.3896, 0.4161, 0.1309]], "relaxed_in": "r²SCAN+rVV10", "starting_structure": "a calculated one from the Alexandria database"}, "values": {"host_band_gap_eV": 2.2, "stable_charges": [1, 0], "transition_levels": [{"charges": "+1/0", "above_valence_band_eV": 2.17, "below_conduction_band_eV": 0.03, "kind": "shallow donor"}], "formation_energy_with_fermi_level_at_valence_band_top_eV": {"+1": -1.34, "0": 0.84, "-1": 3.44}, "formation_energy_with_fermi_level_in_mid_gap_eV": -0.24, "growth_for_these_energies": {"favours_the_defect": "most", "chemical_potentials_from_elements_at_0_K_eV": {"Al": -1.83, "Mg": -2.44}, "in_equilibrium_with": ["the phases into which the crystal would decompose, in its place", "elemental Hg", "solid HgSe from the Materials Project", "solid MgSe from the Materials Project", "solid HgAl₂Se₄ from the Materials Project"]}}, "ground_state": {"method": "r²SCAN+rVV10", "program": "our DFT code", "energy_above_hull_meV_per_atom": 33, "magnetic_order": "none"}, "notes_on_the_results": {"notes": ["Charges from +1 to −1 were calculated, in a supercell of 48 atoms whose images lie 11.2 Å apart. There, at one mean-value k-point, away from Γ, VASP relaxed ten defect structures with PBEsol, and then, with r²SCAN+rVV10, the best at each charge that the defect held. A relaxation stops, often at its first step in the second functional, once it is predicted to gain under 4 meV more in the first or 8 meV in the second, and that gain is counted. One that runs out of steps may have up to 50 meV left. The size correction (after Kumagai and Oba) uses a static permittivity of 9.6 to 10.8 by axis. Of two sites it is on the one that is lowest at a charge of +1, by 0.02 eV in PBEsol. Its other charges were started only there, and on another site its levels may differ.", "Aligned by the mean electrostatic potential, HSE06's valence-band top lies 0.30 eV below r²SCAN+rVV10's, and its conduction-band bottom 0.18 eV above r²SCAN+rVV10's, whose gap is 1.72 eV with the supercell's settings. These values leave out spin–orbit coupling, which narrows the ground state's gap by 0.10 eV. Unless it is said below, a deep level stays put while those edges move, so its depth changes by that edge's shift.", "The level (+1/0) is shallow: no deeper state of its electron was found by a search that began in PBEsol, and a hydrogen-like model with a calculated band mass of 0.19 free-electron masses binds it by roughly 0.026 eV. No negative state was found to be stable in the gap (though the crossing (+1/−1) lies only 0.19 eV inside the conduction band).", "At a charge of +1, it has 4 Se at 2.42 Å, where Mg had 4 Se at 2.56 Å.", "At a charge of −1 it or the atoms near it can rearrange, but the best such structure that was found misses being stable by 0.41 eV where it comes nearest: it has 4 Se at 2.33 to 2.43 Å, where Mg had 4 Se at 2.56 Å, and one Hg atom has moved 1.6 Å off its site.", "These energies put the crystal 33 meV per atom above its competing phases of other formulas, so it is taken as level with them, which narrows the chemical potentials' range or fixes them.", "At a charge of −1 the extra electrons spread widely from each of the search's usual starting structures that settled in PBEsol, whose conduction band lies too low. So three distorted starting structures were relaxed again at a k-point where that band lies 0.51 eV higher. The lowest structure that kept those electrons localised was relaxed in r²SCAN+rVV10 at the usual k-point, and kept them there too.", "With the Fermi level less than 1.34 eV above the valence-band top its energy is below zero, so it would form until it had pushed the Fermi level back."], "on_the_method": {"known_error": "Twenty donors' levels were 0.15 eV from measured ones on average, but the seven deeper than 0.1 eV were 0.4 off and the worst 1.4; formation energies were 0.5 eV off for Schottky and Frenkel pairs, nearly all in halides, and a like calculation of neutral oxygen vacancies was 0.8 eV off."}}, "run_times": {"this_property": ["Our DFT code, r²SCAN single point, 2 runs (12 atoms): 9 s (3×3×3 k-mesh) and 46 s (5×5×5 k-mesh) on 4 vCPUs.", "Our DFT code, r²SCAN single point with band energies, 2 runs (12 atoms, 3×3×3 k-mesh): 12 s (bands at 13 k-points) and 52 s (bands at 78 k-points) on 4 vCPUs.", "Our DFT code, HSE06 single point with band energies (12 atoms, 3×3×3 k-mesh, bands at 2 k-points): 83 s on 16 vCPUs (AMD EPYC).", "Our DFT code, r²SCAN single point with band energies (12 atoms, 4×4×4 k-mesh, bands at 4 k-points): 14 s on 4 vCPUs (AMD EPYC 9R45).", "Our DFT code, r²SCAN DFPT Γ-point phonons, permittivity and Born charges with their ground state (12 atoms, 60 k-points, further k-points of its own for the field's response): 4.9 min on 4 vCPUs (AMD EPYC 9R45).", "pydefect, finite-size charge corrections, 10 runs: 1 to 2 s each on 4 vCPUs, summing to 18 s.", "Its runs, timed or not, include those on the perfect crystal, and any on an element, but not those behind its hull of competing phases."]}}